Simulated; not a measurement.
{"formula": "BaPd2S3", "space_group": "P4_12_12", "property": "band gap under pressure", "method": {"name": "r²SCAN, from cells of slightly less and more volume with the shape and atoms relaxed, at 0 K", "program": "dft", "known_error": "In our tests of r²SCAN on nine mostly stiff crystals without moments, the gap's dE/d ln V was on average 1.0 eV from the measured one and its dE/dP 7 meV per GPa, though a soft crystal's error per GPa can be many times that."}, "caution": "Some of these results are doubtful; see the notes after them.", "structure": {"cell": {"a": 6.755, "c": 12.565}, "sites": [["Ba", "4a", 0.1934, 0.1934, 0], ["Pd", "8b", 0.0018, 0.2507, 0.3747], ["S", "4a", 0.749, 0.749, 0], ["S", "8b", 0.1832, 0.2522, 0.7499]], "relaxed_in": "r²SCAN", "starting_structure": "a guess, made by putting other elements into a known structure and scaling its cell"}, "values": {"gap_slope_with_pressure_meV_per_GPa": 36.2, "gap_slope_with_log_volume_eV": -2.07, "least_direct_gap_slope_with_log_volume_eV": null, "hydrostatic_bulk_modulus_GPa": 57.2}, "ground_state": {"method": "r²SCAN", "program": "dft", "energy_above_hull_meV_per_atom": 18, "band_gap_eV": 0.89, "magnetic_order": "none"}, "notes_on_the_results": {"notes": ["With 2% less and more volume (steps of 0.02 in ln V), and the shape and atoms relaxed, the pressure changes by +1.20 and −1.09 GPa, which is a bulk modulus of 57.2 GPa. Each 1% of volume changes a by 0.42% and c by 0.15%.", "The r²SCAN gap changes by +40 meV when squeezed and by −43 meV when stretched, so dE/d ln V is −2.07 eV and dE/dP is 36.2 meV per GPa.", "The least direct gap changes by +56 meV when squeezed and by −64 meV when stretched. Those make no single slope. The squeezed side alone gives a dE/d ln V of −2.79 eV and the stretched side −3.21, and neither counts as a result.", "In this method a strain lowers the structure's energy, so it is mechanically unstable, and these results are for it with its symmetry kept.", "The remaining notes are on the crystal's structure and ground state.", "At its size, the gap in r²SCAN is typically 20 to 40% too narrow, by our tests, and can be under half the real one."]}, "run_times": {"this_property": ["r²SCAN relaxation in a fixed cell, 5 runs (24 atoms, 64 k-points): from 27 s (2 steps) to 55 s (5 steps) on 16 vCPUs (Intel Xeon), summing to 3.4 min.", "r²SCAN single point with band energies, 3 runs (24 atoms, 64 k-points, bands at 24 k-points): 29 to 49 s each on 16 vCPUs (Intel Xeon), summing to 1.8 min.", "Together these used 82 vCPU-minutes."]}}